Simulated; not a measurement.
{"formula": "SrHf4N6", "space_group": "Cmcm", "property": "orbital make-up of the electronic states", "method": {"name": "r²SCAN, with Löwdin's projections of the states", "program": "our DFT code", "known_error": "In our tests on 61 crystals, our DFT code and VASP agreed within 0.05 eV on a centre and 1 point on a share nine times in ten, but another choice of orbitals often changes a share by 10 to 60% of itself, and typically moves a centre by 0.1 eV, or by 0.3 for an early metal's d and 0.7 for a metal's p."}, "notes": ["Our DFT code projects the states on free atoms' orbitals, made orthogonal by Löwdin's method, and our own script averages over energy, so counts and shares are approximate.", "A shell's centre is the mean energy of the middle 80% of its filled states, over all its element's atoms, and its marks are the means around their 10% and 90% points. Its count includes its share of the bonds, so a formally empty shell has one too.", "What a shell has below the lowest energy that is counted, as in the 2s bands of N, O and F, is left out, so its count can be short.", "Energies are from the valence-band top, and states are counted down to −12 eV. A shell may have gaps between its marks, so its centre is a mean and needn't be a level. Weight in a distant band can pull a mark far out, and the centre too.", "The shares of the highest filled and the lowest empty state are means over any states that are degenerate with them. Those within 0.3 eV can differ, since a flatter band nearby can outweigh that state.", "The rest of the states lies in shells that aren't named, such as most elements' outer s, or in no orbital, as between the atoms. Most metals' empty p shells aren't projected on, so their neighbours' counts and shares take in part of that weight.", "The empty d shell of Sr is projected on for the shares, and not for the counts.", "The d shell of Sr is wide enough to take in part of the neighbours' states, so its weight in the filled states can be too high.", "These states are calculated without spin–orbit coupling, which would split Hf 5d."], "structure": {"cell": {"a": 3.204, "b": 10.674, "c": 16.805}, "sites": [["Sr", "4c", 0, 0.1514, 0.25], ["Hf", "8f", 0, 0.1025, 0.6387], ["Hf", "8f", 0, 0.3687, 0.547], ["N", "4a", 0, 0, 0], ["N", "4c", 0, 0.8301, 0.25], ["N", "8f", 0, 0.2646, 0.0789], ["N", "8f", 0, 0.4742, 0.6491]], "relaxed_in": "r²SCAN", "starting_structure": "a calculated one from the Alexandria database"}, "values": {"filled_shells": {"Hf 5d": {"electrons_per_atom": 2.0, "centre_eV": -3.13, "lower_mark_eV": -4.9, "upper_mark_eV": -1.4}, "N 2p": {"electrons_per_atom": 4.2, "centre_eV": -2.5, "lower_mark_eV": -4.5, "upper_mark_eV": -0.8}}, "shares_within_0.3_eV_of_the_valence_band_top_percent": {"N 2p": 81, "Hf 5d": 13, "Sr 4d": 4, "the rest": 3}, "shares_within_0.3_eV_of_the_conduction_band_bottom_percent": {"Hf 5d": 59, "N 2p": 33, "Sr 4d": 4, "the rest": 4}, "shares_of_the_highest_filled_state_percent": {"N 2p": 82, "Hf 5d": 14, "Sr 4d": 3, "the rest": 2}, "shares_of_the_lowest_empty_state_percent": {"Hf 5d": 55, "N 2p": 34, "Sr 4d": 8, "the rest": 3}}, "ground_state": {"method": "r²SCAN", "program": "our DFT code", "energy_above_hull_meV_per_atom": 0, "magnetic_order": "none"}, "notes_on_the_results": {"notes": ["The remaining notes are on the crystal's structure and ground state.", "At its size, the gap in r²SCAN is typically 20 to 40% too narrow, by our tests, and can be under half the real one."]}, "run_times": {"this_property": ["Our DFT code, r²SCAN single point with density of states, 2 runs (22 atoms, 300 k-points, 1,296-point k-mesh for the density of states): 1.7 to 1.9 min each on 16 vCPUs (AMD EPYC).", "Of these, the runs added for the analysis of the shells (methods run: r²SCAN) used 27 vCPU-minutes.", "Of these, the runs added for the analysis of the band edges (methods run: r²SCAN) used 31 vCPU-minutes.", "A calculation may also rest on runs that weren't added for it."]}}